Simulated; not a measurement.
{"formula": "NbNi3", "space_group": "I4/mmm", "property": "lattice thermal conductivity", "of": {"temperature_K": 300}, "method": {"name": "the phonons' Boltzmann equation with three-phonon, four-phonon and isotope scattering but none by electrons, and wave-like tunnelling between branches, on forces from r²SCAN", "program": "The DFT code, phono3py 4.13 and FourPhonon 1.3, with our own scripts for the force constants", "known_error": "In our test on six metals, against the lattice's part in published calculations that have the electrons' scattering, three came within 15% and three were about 2 to 4 times too high, and four carbides and nitrides that we checked for their high values were 4 to 9 times too high."}, "notes": ["The conductivity is a mean over directions, for the perfect lattice as it is at 0 K, whether or not that survives to this temperature.", "The force constants were fitted to the forces in 96 randomly displaced supercells, without the long-range forces of Born charges, which need a gap.", "In r²SCAN the crystal has no gap, or one of under 0.1 eV. Heat that electrons carry, which is most of a good metal's, is left out, and so is their scattering of phonons. In our test, InAs, InSb and black phosphorus, whose calculated gaps are under 0.1 eV, came within 13% of their measured conductivities. Cu, TiC and θ-TaN came within 15% of the lattice's part in published calculations that have that scattering, but W was 4 times as high. Al was about 2 to 3.5 times as high as published even without it. TiN, HfN, TaC and NbC, which were checked for their high values, were 4 to 9 times as high as published lattice parts.", "The strongest bonds set the cubic forces' share, which says little of a loosely held atom.", "The carriers' medians are weighted by the heat that each mode carries, and that of the free path needn't be the product of the other two. These medians follow whichever modes still carry the heat, so more scattering can raise them.", "Branches are counted from the lowest at each wavevector.", "The phonons' mesh has 4,046 wavevectors, and a listed mode's share of the heat is that of all its equivalent wavevectors together. The modes nearest Γ also stand for the longer waves that the mesh misses, so their shares, and those of the lowest frequencies, depend on the mesh.", "Tunnelling between branches is in the conductivity, and is left out of the shares of the heat and of the medians. Tunnelling isn't calculated again for any figure in grains, with one isotope or without four-phonon scattering.", "The grains' walls are taken to scatter every phonon.", "The heat capacity and the diffusivity too are the vibrations' alone.", "The supercells' electrons are smeared by 0.2 eV, which weakens any anomaly that comes from the Fermi surface.", "Wavevectors q are in the reciprocal axes of the conventional cell.", "The remaining notes are on the crystal's structure and ground state.", "A real form can lie above another if it is made at high pressure or temperature. DFT can also misrank two forms, as r²SCAN puts rutile above anatase, and hcp Co above bcc."], "values": {"conductivity_W_per_m_K": 22, "conductivity_by_axis_W_per_m_K": {"a": 22, "b": 22, "c": 21}, "isotopically_pure_conductivity_W_per_m_K": 25, "conductivity_in_100_nm_grains_W_per_m_K": 16, "lattice_thermal_diffusivity_mm2_per_s": 6.8, "isochoric_heat_capacity_MJ_per_m3_K": 3.19, "heat_carriers": {"median_free_path_nm": 20, "median_speed_km_per_s": 2.7, "median_lifetime_ps": 8.5, "percent_of_heat_capacity_that_carries_half_the_heat": 7.4}, "frequency_below_which_heat_is_carried_cm-1": {"50%": 143, "90%": 206}, "percent_of_heat_by_frequency_cm-1": {"0 to 25": 2, "25 to 50": 9, "50 to 75": 8, "75 to 100": 9, "100 to 125": 13, "125 to 150": 13, "150 to 175": 17, "175 to 200": 16, "200 to 225": 10, "over 225": 3}, "percent_of_heat_by_branch": {"1": 16, "2": 17, "3": 30, "4": 8, "5": 5, "6": 6, "7 to 12": 17}, "modes_that_carry_the_most_heat": [{"branch": 3, "at": "q = (1/17, 0, 0)", "equivalent_wavevectors": 4, "frequency_cm-1": 31, "speed_km_per_s": 5.7, "lifetime_ps": 120, "percent_of_heat": 2.8}, {"branch": 3, "at": "q = (0, 0, 1/7)", "equivalent_wavevectors": 2, "frequency_cm-1": 38, "speed_km_per_s": 5.9, "lifetime_ps": 110, "percent_of_heat": 1.8}, {"branch": 3, "at": "q = (1/17, 0, 1/7)", "equivalent_wavevectors": 8, "frequency_cm-1": 53, "speed_km_per_s": 6.1, "lifetime_ps": 22, "percent_of_heat": 1.1}, {"branch": 3, "at": "q = (2/17, 1/17, 1/7)", "equivalent_wavevectors": 16, "frequency_cm-1": 85, "speed_km_per_s": 6.0, "lifetime_ps": 10, "percent_of_heat": 0.8}, {"branch": 3, "at": "q = (1/17, 1/17, 0)", "equivalent_wavevectors": 4, "frequency_cm-1": 48, "speed_km_per_s": 6.2, "lifetime_ps": 30, "percent_of_heat": 0.7}, {"branch": 3, "at": "q = (1/17, 1/17, 1/7)", "equivalent_wavevectors": 8, "frequency_cm-1": 64, "speed_km_per_s": 6.2, "lifetime_ps": 15, "percent_of_heat": 0.7}, {"branch": 3, "at": "q = (2/17, 1/17, 0)", "equivalent_wavevectors": 8, "frequency_cm-1": 73, "speed_km_per_s": 5.9, "lifetime_ps": 19, "percent_of_heat": 0.7}, {"branch": 1, "at": "q = (1/17, 0, 1/7)", "equivalent_wavevectors": 8, "frequency_cm-1": 24, "speed_km_per_s": 2.9, "lifetime_ps": 58, "percent_of_heat": 0.7}], "heat_capacity_weighted_anharmonic_linewidth_percent_of_frequency": 0.5, "cubic_forces_at_classical_thermal_displacements_percent_of_harmonic": 14, "four_phonon_percent_of_heat_carrying_phonons_scattering": 15, "tunnelling_percent_of_conductivity": 1}, "structure": {"cell": {"a": 3.606, "c": 7.416}, "sites": [["Nb", "2a", 0, 0, 0], ["Ni", "2b", 0, 0, 0.5], ["Ni", "4d", 0, 0.5, 0.25]], "relaxed_in": "r²SCAN", "starting_structure": "a calculated one from the Materials Project"}, "ground_state": {"method": "r²SCAN", "program": "dft", "energy_above_hull_meV_per_atom": 7, "magnetic_order": "none"}, "notes_on_the_results": {"notes": ["The conductivity would be 23% higher without four-phonon scattering, and 7% lower in the relaxation-time approximation.", "Our own correction for the longest sound waves, which phono3py's mesh samples poorly, gives 4% of the conductivity.", "A separate calculation of its harmonic spectrum, by frozen waves, found no imaginary mode at its own wavevectors.", "The remaining notes are on the crystal's structure and ground state.", "The crystal lies 7 meV per atom above another structure of this formula, a measured one (COD 1522733) in space group Pmmn."]}, "run_times": {"this_property": ["Drawing of randomly displaced supercells: 1 s on 4 vCPUs (AMD EPYC).", "r²SCAN single point, 90 runs: from 11 s (16 atoms, 108 k-points) to 74 s (32 atoms, 160 k-points) on 16 vCPUs, summing to 37 min.", "r²SCAN single point, 10 runs (16 atoms): from 29 s to 36 s (both of those: 96 k-points) on 4 vCPUs (AMD EPYC), summing to 5.5 min.", "phono3py and FourPhonon, phonon Boltzmann transport with three-phonon scattering and randomly sampled four-phonon processes, after a fit of force constants to given forces (4 atoms, 4,046 three-phonon q-points): 3.4 min on 16 vCPUs (AMD EPYC).", "Together these used 11 vCPU-hours."]}}